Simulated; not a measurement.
{"formula": "Ni6Cu5Sn", "space_group": "Cmmm", "property": "Mössbauer parameters", "of": {"nucleus": "119Sn"}, "method": {"name": "r²SCAN", "program": "dft", "known_error": "In our tests its isomer shifts missed 27 measured ones by 0.12 mm/s on average, and its splittings were typically a quarter off, and too large for tin(II)."}, "notes": ["The parameters are for atoms at rest. Velocities are for the γ ray of 23.87 keV. The splitting has the sign of eQVzz, for the excited level's tabulated quadrupole moment Q of −132 mb (Stone, IAEA, INDC(NDS)-0833, 2021).", "The hyperfine field rests on the calculated magnetic order, leaves out its orbital and dipolar parts, and isn't given as a value. At Sb in Pd₂MnSb it was 15% too large (Phys. Rev. C 13, OSTI 7362589).", "The isomer shift is against CaSnO₃ or SnO₂, from the density at the nucleus by a straight line that is fitted to the measured shifts of 27 sites. How well it ranks similar crystals hasn't been tested.", "Spin–orbit coupling is left out, which can move the gradients at and beside Sn. In our tests it moved some heavy elements' by next to nothing, and Bi's in Bi₂Se₃ by over half.", "The gradients are those of the magnetic state, whose order, uneven filling of the orbitals or slight distortion can give a site a gradient or an asymmetry that the structure's symmetry forbids."], "caution": "The crystal's structure or ground state is in some doubt; see the notes after the results.", "structure": {"cell": {"a": 3.697, "b": 11.052, "c": 6.785}, "sites": [["Ni", "4k", 0, 0, 0.2396], ["Ni", "8n", 0, 0.3303, 0.241], ["Cu", "2b", 0.5, 0, 0], ["Cu", "4i", 0, 0.1664, 0], ["Cu", "4j", 0, 0.1746, 0.5], ["Sn", "2c", 0.5, 0, 0.5]], "relaxed_in": "r²SCAN", "starting_structure": "a calculated one from the Alexandria database"}, "values": {"sites": {"Sn": {"isomer_shift_mm_per_s": 1.39, "quadrupole_splitting_mm_per_s": 0.51, "Vzz_1e21_V_per_m2": -6.12, "asymmetry": 0.1, "Vzz_axis": "along c", "contact_hyperfine_field_T": null}}}, "ground_state": {"method": "r²SCAN", "program": "dft", "energy_above_hull_meV_per_atom": 66, "magnetic_order": "ferromagnetic", "kind_of_order_is_decided_in_this_method": false}, "notes_on_the_results": {"notes": ["At Sn the calculation gives a contact hyperfine field of −0.2 T, counted as positive along the crystal's net spin moment.", "By Löwdin's projections, Sn's valence shell holds 1.45 s and 3.19 p electrons, of which the p orbital along the axis of Vzz holds 1.10 electrons, and the two across it 1.05 each on average. These counts move charge from anions to cations, so they compare only between sites with like neighbours, and to about 0.03 electron. In our tests an imbalance of under 0.2 electron followed the gradient poorly. In a few test crystals an s electron was worth about +3.6 mm/s of shift, and a p electron −0.4.", "The remaining notes are on the crystal's structure and ground state.", "The magnetic order is undecided, since the lowest states are too close to rank with confidence. DFT often gives a metal weak moments that the real one lacks, so this one's may not be real."]}, "run_times": {"this_property": ["r²SCAN single point with electric field gradients, 2 runs (12 atoms, spin-polarised): 2.2 min (750 k-points) and 3.4 min (1,344 k-points) on 16 vCPUs (Intel Xeon).", "r²SCAN single point (12 atoms, 750 k-points, spin-polarised): 92 s on 16 vCPUs (AMD EPYC).", "Together these used 1.9 vCPU-hours."]}}